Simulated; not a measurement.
{"material": "GaN with Ca on 4.17% of the cation sites and Ge on 4.17% of the cation sites, stress-free", "series": ["GaN with 2 Ca on cation sites and 2 X on cation sites, in a cell of 48 formula units, stress-free: the element X changes", "GaN with 2 X on cation sites and 2 Ge on cation sites, in a cell of 48 formula units, stress-free: the element X changes", "GaN with n Ca on cation sites and n Ge on cation sites, in a cell of 48 formula units, stress-free: the number n changes"], "method": "Plane-wave PAW DFT in our DFT code, with static nuclei, in a neutral periodic cell of 48 formula units, Ga44Ca2Ge2N48. Structures were searched with the learned potential PET-MAD, which also proposed the steps, and relaxed on r²SCAN+rVV10's forces at the k-point (¼, ¼, ¼). Values in r²SCAN, PBEsol and LDA are each relaxed again in that functional, on its own lattice, and HSE06's are single points on the r²SCAN+rVV10 structures. Energies, gaps and charges are taken on four k-points that include Γ, after a search for lower electronic states, which also tries spin in the main method, and in the others if the gap is narrow. A gap is between the last filled and the first empty level there, a defect's included. The smooth cutoff is centred at 570 eV, or 510 eV in HSE06. The cell's size and c/a are free, and it keeps its hexagonal shape. The cations are in one fixed quasi-random arrangement. Coordinations are Hoppe's effective ones, with their weighted bond lengths. The dopants' and vacancies' sites aren't searched again in the reversed state, so it can differ in energy. Uniform reversal is a climbing elastic band on which the columns of atoms along c are held in step. The atoms are otherwise free. A barrier is its top over the starting state. That top wasn't tested for a second unstable direction, so a lower way may lie beside it. The polarisation is half the charge that a reversal moves along c, by Berry phases. Those phases, and the images' and the reversed state's energies, are at (¼, ¼, ¼). The steepest slope is the field along c at which the band's own path would run downhill throughout. Nothing is relaxed in a field, so it only estimates the intrinsic coercive field. Real films switch by nuclei and moving walls, at lower fields. The free path holds no atoms, and its barrier depends on the cell's size. It was searched with PET-MAD, on which its way between the saddles rests. The other methods have only the saddle that is highest in the main one.", "known_errors": ["The checks against measurements give mean differences, for r²SCAN+rVV10 unless another method is named. Our marks were set beforehand. A value's is in brackets, and changes between compositions or stresses have to be within 50% of their size, with 80% going the right way.", "The polarisation, against the remanent one of AlScN, AlBN, AlYN, AlGdN, GaScN and ZnMgO films: 7% off on 15 values (mark 10%); the changes are 37% off; 6 of 6 go the right way. This met our marks.", "The steepest slope of a uniform reversal's energy against its polarisation, in stress-free cells, against alloy films' coercive fields: 4.0 times as large on 9 values (mark 50%). This missed our marks. In clamped AlScN it's 6 times. Films switch by nuclei and moving walls.", "That slope's relative changes, against those of coercive fields: the changes are 39% off; 12 of 14 go the right way. This met our marks.", "Barriers have no measured values. Other dopants weren't checked, nor the effects of vacancies.", "VASP's r²SCAN+rVV10 differs by 1% on 6 barriers (of 228 meV per formula unit on average).", "In undoped crystals, on 24 barriers (of 409 meV per formula unit on average), the differences from the RPA are 3% for r²SCAN+rVV10, 4% for r²SCAN, 8% for PBEsol, 4% for LDA and 2% for HSE06.", "The free path is searched twice, the second time harder, and the lower sound one is kept. ", "Our DFT code warns that the Berry phases' mesh is coarse, but 2×2×4 k-points changed 7 polarisations by 0.2% at most.", "Another quasi-random arrangement of the dopants changed 12 uniform barriers by 4% on average, and 19 meV per formula unit at most."], "starting_state": {"r²SCAN+rVV10": {"a_A": 3.198, "c_A": 5.199, "c_over_a": 1.626, "mean_u": 0.3772, "least_and_most_buckling_of_a_column_A": [0.47, 0.71], "volume_per_cation_site_A3": 23.02, "by_element": {"Ga": {"coordination": 4.0, "bond_A": 1.946, "bader_charge_e": 1.66}, "Ca": {"coordination": 4.0, "bond_A": 2.231, "bader_charge_e": 1.44}, "Ge": {"coordination": 4.0, "bond_A": 1.879, "bader_charge_e": 2.07}, "N": {"coordination": 3.9, "bond_A": 1.946, "bader_charge_e": -1.67}}}, "gap_eV": {"r²SCAN+rVV10": 2.18, "HSE06": 3.1}}, "uniform_reversal": {"by the layered hexagonal structure": {"motion": "Each buckled layer flattens, and buckles the other way.", "barrier_meV_per_formula_unit": {"r²SCAN+rVV10": 463.2, "r²SCAN": 470.2, "PBEsol": 438.3, "LDA": 454.0, "HSE06": 467.1}, "polarisation_uC_per_cm2": {"r²SCAN+rVV10": 132.2, "r²SCAN": 131.6, "PBEsol": 131.8, "LDA": 134.6}, "steepest_slope_as_a_field_there_and_back_MV_per_cm": {"r²SCAN+rVV10": [41.4, 41.4], "r²SCAN": [40.5, 40.7], "PBEsol": [39.9, 40.0], "LDA": [41.5, 41.4]}, "reversed_state's_energy_meV_per_formula_unit": {"r²SCAN+rVV10": 1.7, "r²SCAN": 1.6, "PBEsol": 1.6, "LDA": 1.7}, "r²SCAN+rVV10": {"anions'_mean_travel_against_the_cations_A": 1.277, "effective_charge_of_an_anion_over_that_travel_e": -2.97, "images": {"charge_switched_uC_per_cm2": [0.0, 6.3, 17.0, 34.7, 61.3, 94.9, 132.3, 169.9, 203.4, 230.1, 247.7, 258.3, 264.5], "energy_meV_per_formula_unit": [0.0, 23.0, 86.7, 183.7, 306.8, 418.7, 463.9, 418.4, 307.2, 184.1, 87.2, 24.0, 1.7], "largest_force_left_eV_per_A": 0.08}}, "top": {"r²SCAN+rVV10": {"a_A": 3.332, "c_A": 4.674, "c_over_a": 1.403, "mean_u": 0.5002, "least_and_most_buckling_of_a_column_A": [-0.01, 0.0], "volume_per_cation_site_A3": 22.47, "by_element": {"Ga": {"coordination": 3.6, "bond_A": 1.947, "bader_charge_e": 1.7}, "Ca": {"coordination": 4.6, "bond_A": 2.239, "bader_charge_e": 1.42}, "Ge": {"coordination": 4.3, "bond_A": 1.939, "bader_charge_e": 2.1}, "N": {"coordination": 3.6, "bond_A": 1.951, "bader_charge_e": -1.7}}}, "gap_eV": {"r²SCAN+rVV10": 1.72, "HSE06": 2.55}}}}, "lowest_free_path_found": {"search": "PET-MAD relaxed 10 paths, towards 1 reversed state. The one that was kept, by its r²SCAN+rVV10 top, began as the route by the layered hexagonal structure, taken by single columns. It has 21 high summits in PET-MAD, of which r²SCAN+rVV10 refined 1.", "barrier_meV_per_formula_unit": {"r²SCAN+rVV10": 111.3, "r²SCAN": 105.2, "PBEsol": 104.3, "LDA": 111.7, "HSE06": 101.7}, "r²SCAN+rVV10": {"barrier_eV_per_cell": 5.34, "barrier_over_the_lowest_uniform_one": 0.24, "columns_at_the_top": {"under a fifth of the way": 8, "on their way": 1, "over four fifths of the way": 15}}, "top": {"r²SCAN+rVV10": {"a_A": 3.21, "c_A": 5.285, "c_over_a": 1.646, "mean_u": 0.5401, "least_and_most_buckling_of_a_column_A": [-0.73, 0.76], "volume_per_cation_site_A3": 23.59, "by_element": {"Ga": {"coordination": 3.9, "bond_A": 1.942, "bader_charge_e": 1.67}, "Ca": {"coordination": 4.0, "bond_A": 2.24, "bader_charge_e": 1.45}, "Ge": {"coordination": 4.0, "bond_A": 1.872, "bader_charge_e": 2.09}, "N": {"coordination": 3.8, "bond_A": 1.941, "bader_charge_e": -1.67}}}, "gap_eV": {"r²SCAN+rVV10": 2.07, "HSE06": 3.01}}}, "changes": {"from": "GaN, stress-free", "the barrier to uniform reversal by the layered hexagonal structure, in meV per formula unit": {"r²SCAN+rVV10": -27.0, "r²SCAN": -25.2, "PBEsol": -29.8, "LDA": -33.0, "HSE06": -22.6, "methods_agree_on_the_sign": "yes"}, "the barrier on the lowest free path found, in meV per formula unit": {"r²SCAN+rVV10": -14.9, "r²SCAN": -14.8, "PBEsol": -14.2, "LDA": -14.9, "HSE06": -14.7, "methods_agree_on_the_sign": "yes"}, "the polarisation that reverses by the layered hexagonal structure, in μC/cm²": {"r²SCAN+rVV10": -2.0, "r²SCAN": -1.9, "PBEsol": -1.9, "LDA": -2.0, "methods_agree_on_the_sign": "yes"}}, "r²SCAN+rVV10_structure_at_the_top_by_the_layered_hexagonal_structure": {"cell_A": [[9.995, 0.0, 0.0], [0.0, 11.542, 0.0], [0.0, 0.0, 9.349]], "fractional_positions": {"Ga": "0.0020 0.0005 0.9728; 0.1687 0.2492 0.9726; 0.9995 0.1678 0.2163; 0.1662 0.4172 0.2157; 0.9965 0.0010 0.4655; 0.1641 0.2562 0.4657; 0.0003 0.1682 0.7222; 0.1614 0.4166 0.7218; 0.9991 0.4996 0.9715; 0.1649 0.7518 0.9718; 0.9991 0.6647 0.2166; 0.1656 0.9159 0.2254; 0.9958 0.4993 0.4672; 0.1602 0.7447 0.4666; 0.0001 0.6648 0.7218; 0.1628 0.9165 0.7131; 0.3329 0.9987 0.9711; 0.4987 0.2469 0.9633; 0.3352 0.1688 0.2242; 0.5004 0.4176 0.2172; 0.5023 0.2542 0.4754; 0.3304 0.1619 0.7146; 0.3326 0.5012 0.9644; 0.5004 0.7509 0.9671; 0.3333 0.6656 0.2166; 0.5019 0.9152 0.2255; 0.5055 0.7438 0.4718; 0.3279 0.6720 0.7210; 0.5014 0.9159 0.7137; 0.6656 0.9982 0.9708; 0.8326 0.2483 0.9716; 0.6649 0.1668 0.2170; 0.8320 0.4162 0.2163; 0.6712 0.9988 0.4682; 0.8326 0.2479 0.4671; 0.6692 0.1598 0.7219; 0.8383 0.4151 0.7228; 0.6686 0.5012 0.9599; 0.8352 0.7521 0.9684; 0.8326 0.9181 0.2169; 0.6711 0.5009 0.4790; 0.8353 0.7526 0.4699; 0.6731 0.6729 0.7210; 0.8371 0.9192 0.7215", "Ca": "0.3335 0.0004 0.4682; 0.4994 0.4169 0.7218", "Ge": "0.3304 0.5023 0.4720; 0.6682 0.6652 0.2171", "N": "0.9990 0.0016 0.2162; 0.1651 0.2511 0.2149; 0.0013 0.1679 0.4701; 0.1647 0.4225 0.4633; 0.0002 0.0026 0.7223; 0.1667 0.2516 0.7234; 0.9999 0.1677 0.9685; 0.1691 0.4187 0.9736; 0.9986 0.4994 0.2148; 0.1657 0.7473 0.2162; 0.9955 0.6624 0.4698; 0.1459 0.9047 0.4641; 0.9996 0.4991 0.7240; 0.1630 0.7519 0.7224; 0.9988 0.6664 0.9688; 0.1654 0.9159 0.9746; 0.3352 0.9985 0.2110; 0.5021 0.2523 0.2171; 0.3321 0.1893 0.4650; 0.4999 0.4241 0.4623; 0.3304 0.9953 0.7284; 0.5009 0.2289 0.7221; 0.3326 0.1659 0.9744; 0.4979 0.4191 0.9783; 0.3325 0.5002 0.2414; 0.5046 0.7459 0.2170; 0.3334 0.6664 0.4645; 0.5206 0.9035 0.4725; 0.3110 0.5118 0.6951; 0.5019 0.7459 0.7218; 0.3331 0.6656 0.9725; 0.5003 0.9147 0.9668; 0.6661 0.9998 0.2157; 0.8325 0.2500 0.2204; 0.6661 0.1654 0.4664; 0.8327 0.4141 0.4658; 0.6706 0.9954 0.7235; 0.8321 0.2496 0.7185; 0.6674 0.1654 0.9725; 0.8328 0.4149 0.9732; 0.6676 0.5041 0.2165; 0.8305 0.7482 0.2196; 0.6719 0.6641 0.4508; 0.8344 0.9172 0.4641; 0.6884 0.5132 0.7232; 0.8366 0.7541 0.7187; 0.6685 0.6681 0.9874; 0.8346 0.9167 0.9744"}}, "run_times": ["one route's r²SCAN+rVV10 relaxations and elastic bands in our DFT code, with starts and steps from PET-MAD (96 atoms): 761 s on 8 vCPUs (AMD EPYC 9755).", "a search for paths with PET-MAD, and its r²SCAN+rVV10 saddles in our DFT code, 2 runs (96 atoms): 2,540 to 6,980 s each on 16 vCPUs (AMD EPYC 9755, Intel Xeon Platinum 8488C).", "r²SCAN+rVV10 single points in our DFT code, with a search for lower electronic states and Bader charges (96 atoms): 787 s on 8 vCPUs (AMD EPYC 9755).", "the phases, bands and saddle relaxed again in r²SCAN, in our DFT code, with steps from PET-MAD (96 atoms): 723 s on 8 vCPUs (AMD EPYC 9755).", "r²SCAN single points in our DFT code, with a search for lower electronic states (96 atoms): 142 s on 8 vCPUs (AMD EPYC 9755).", "the phases, bands and saddle relaxed again in PBEsol, in our DFT code, with steps from PET-MAD (96 atoms): 546 s on 8 vCPUs (AMD EPYC 9755).", "PBEsol single points in our DFT code, with a search for lower electronic states (96 atoms): 228 s on 8 vCPUs (AMD EPYC 9755).", "the phases, bands and saddle relaxed again in LDA, in our DFT code, with steps from PET-MAD (96 atoms): 509 s on 8 vCPUs (AMD EPYC 9755).", "LDA single points in our DFT code, with a search for lower electronic states (96 atoms): 203 s on 8 vCPUs (AMD EPYC 9755).", "HSE06 single points in our DFT code, with a search for lower electronic states (96 atoms): 58 s on one H100.", "r²SCAN+rVV10 single points in our DFT code, with a search for lower electronic states and Berry phases (96 atoms): 246 s on 8 vCPUs (AMD EPYC 9755).", "r²SCAN single points in our DFT code, with a search for lower electronic states and Berry phases (96 atoms): 207 s on 8 vCPUs (AMD EPYC 9755).", "PBEsol single points in our DFT code, with a search for lower electronic states and Berry phases (96 atoms): 160 s on 8 vCPUs (AMD EPYC 9755).", "LDA single points in our DFT code, with a search for lower electronic states and Berry phases (96 atoms): 133 s on 8 vCPUs (AMD EPYC 9755)."]}